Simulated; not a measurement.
{"formula": "RbAcCoO4", "space_group": "P2_1/m", "property": "Bader charges", "method": {"name": "r²SCAN+U (U = 2.3 eV on Co), with Bader's analysis of the density", "program": "our DFT code", "known_error": "In our tests on over 100 crystals, our DFT code's and VASP's mean charges of an element differed by 0.01 e in the median, and by about 0.3 e at most, in perchlorates, where our DFT code's match a calculation with all the electrons."}, "notes": ["A Bader charge is not an oxidation state: in a salt it's usually smaller, and in an alloy it also counts how the atoms share the space.", "Our own script averages the atoms' charges, and gives any maximum of the density on a bond between two like atoms of a non-metal or metalloid to those atoms.", "The values leave out spin–orbit coupling.", "The remaining notes are on the crystal's structure and ground state.", "In our tests on oxides, the gap in r²SCAN with a U missed measured ones by 0.5 eV on average, and was about as often too wide as too narrow.", "r²SCAN+U can choose the wrong magnetic order, or give one to a crystal that really has none."], "values": {"mean_charges_e": {"Rb": 0.87, "Co": 1.64, "Ac": 2.29, "O": -1.2}, "mean_basin_volumes_Å3": {"Rb": 28.0, "Co": 9.1, "Ac": 22.1, "O": 17.8}}, "structure": {"cell": {"a": 6.177, "b": 5.762, "c": 7.77, "beta": 104.97}, "sites": [["Rb", "2e", 0.2154, 0.25, 0.4293], ["Co", "2e", 0.7302, 0.25, 0.8208], ["Ac", "2e", 0.2649, 0.25, 0.9393], ["O", "2e", 0.9063, 0.25, 0.0458], ["O", "2e", 0.9191, 0.25, 0.683], ["O", "4f", 0.4578, 0.5094, 0.1933]], "relaxed_in": "r²SCAN+U (U = 2.3 eV on Co)", "starting_structure": "a calculated one from the Alexandria database"}, "ground_state": {"method": "r²SCAN+U", "program": "our DFT code", "energy_above_hull_meV_per_atom": 91, "magnetic_order": "antiferromagnetic"}, "notes_on_the_results": {"notes": ["The basins leave out 2% of the cell, where the density is under 0.001 electrons per bohr³."]}, "run_times": {"this_property": ["Our DFT code, r²SCAN+U single point with Bader charges (28 atoms, 80 k-points, spin-polarised): 1.9 min on 16 vCPUs (Intel Xeon)."]}}